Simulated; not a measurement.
{"film": "amorphous In₂O₃", "defect": "one added H", "method": "Plane-wave PAW DFT in VASP 6.6.1, with the potentials In_d, Ga_d_GW, Zn, O and H, at 450 eV, in a periodic amorphous cell of about 72 metal atoms, made self-consistent at the one k-point (¼, ¼, ¼). Each run begins with a rough one in PBEsol, which in a charged cell gives a BRMIX warning, as it starts from neutral atoms. Every run is a single point at a structure that r²SCAN relaxed in our DFT code, in a cell that a learned potential had quenched. A defect's structure is a minimum from a search about one site. It needn't be the lowest there, nor its charge the stable one. The cell has one defect for about 100 O, and a uniform background cancels any charge. Its O are matched to the perfect film's by the least movement, which also names any vacant site, and a distance from the defect is from the nearest of that site and its H. r²SCAN and LAK are meta-GGAs, and HSE06 is a screened hybrid. A quadrupole coupling, as NMR sees it, is C_Q = eQV_zz/h, where V_zz is the largest principal value in size of the electric field gradient at the nucleus, with the atoms at rest and no spin. η is that tensor's asymmetry, from 0 to 1, and near 1 the sign of C_Q means little. Q is 2.85783 for ²H, −25.58 for ¹⁷O, 772 for ¹¹⁵In, 107 for ⁷¹Ga and 122 for ⁶⁷Zn, in mb (Pyykkö, Mol. Phys. 116, 1328, 2018), the last good to 8%. The cores are frozen, so their polarisation is left out. The atoms described are any H, any hydroxyl's O, the nearest metal to any H on metal and, where electrons are trapped, the nearby metal or pair of metals whose spheres gain most s electrons in r²SCAN. Beside an H, those must also match the metals that hold the electrons in our DFT code. If that leaves no O or no metal, the most changed one is added, which is that within 4 Å whose 1s level the defect moves most, up or down. In, Ga and Zn count as bonded to O within 2.65, 2.35 and 2.5 Å, and to H within 2.45, 2.2 and 2.25, and H to O within 1.3.", "film's_making": "The film is modelled by 7 cubic, periodic and stoichiometric cells of 180 atoms, with no surface and no hydrogen of their own. A learned potential cooled each from a melt, at 30 K/ps from 1,900 to 700 K, at no pressure. Most compositions were cooled more slowly, but those like this one then tend to crystallise. 5 more of this film's cells were dropped for beginning to crystallise. r²SCAN relaxed the cells to zero pressure, though a cube keeps a shear stress of about 1 GPa, and aged them: it put a vacancy (neutral, and +2) or a proton at each O, or a hydride beside each metal atom, relaxed, undid that and relaxed again, and kept any form that was over 0.04 eV lower with no O–O or metal–metal bond. A wider search can still find lower ones. A sputtered or ALD film isn't made so, and its structure may differ.", "known_errors": "Against PySCF's r²SCAN with all electrons in 11 small molecules, the gradients at In, Ga and Zn were on average 10 to 12% too small with the usual potentials, and 2 to 4% with semicore ones, which free the next s and p shells. With either they were about 4% too small at O, and 3% too large at H. In four cells of amorphous InGaZnO₄, semicore potentials raised In's by 10%, Ga's by 9% and Zn's by 4%. No value here is corrected for that. In five defects' cells with the usual potentials, a cutoff of 600 eV or four k-points moved an element's in r²SCAN by under 1% on average. No larger cell was tried, and no second code has repeated a film.", "lab_check": "Against seven measured couplings of Zn, Ga and O in crystalline oxides and hydroxides, r²SCAN's median miss was 20%, which misses our bar of 15%, LAK's 20% and HSE06's 18%. r²SCAN's were 20 to 26% too small at three Ga, 43% at the one Zn, and up to 17% too large at three O. With semicore potentials, which we tried afterwards, its median miss was 18%. We found none at In or H, or in a film.", "series": "Quadrupole couplings: added H atoms in amorphous In₂O₃", "cell": {"name": "cell 6, site 162", "atoms_with_no_defect": "In72 O108", "side_Å": 13.45, "film's_density_g/cm³": 6.77}, "charge": "−1", "hydrogen_is": "a hydroxyl", "atoms_within_4_Å_of_the_defect_or_described_below,_by_their_numbers_in_this_cell,_xyz_in_Å": "H 180: 0.00 0.00 0.00; O 90: 0.39 0.90 0.13; O 162: -0.22 -1.60 -0.21; In 40: 1.82 0.39 1.83; O 124: -0.99 0.40 -2.49; In 28: -0.94 2.11 1.44; In 53: 1.53 -1.92 -1.20; In 18: -1.68 -1.43 -1.68; In 6: 0.22 2.09 -1.97; O 157: 2.81 -0.77 0.00; O 112: -1.78 -0.87 2.18; O 163: 0.28 1.36 2.91; In 17: -1.25 -2.70 1.30; O 80: -1.13 3.01 -0.56; O 122: 1.12 -1.24 2.96; O 160: 2.18 1.55 -2.38; O 136: 2.69 2.21 0.91; In 26: -3.04 1.92 -0.95; In 55: 3.45 1.14 -0.82; O 132: 1.71 -1.23 -3.12; In 46: -3.56 0.05 1.59; In 50: -0.56 -0.29 3.90", "about_this_form": ["A wider search in r²SCAN has since found a lower form at this site and charge.", "In r²SCAN this form's highest filled level lies over the conduction edge or within 0.3 eV of it, so in a larger cell the band may take its electrons.", "Its H is bonded as at charge +1, and metals nearby trap the two further electrons. Except in Ga-rich films with no In, such forms nearly always lie over their site's form at +1 in HSE06, even with the Fermi level at the conduction edge.", "The film doesn't go back once this defect is undone, so its changes include a lasting rearrangement."], "nuclei": [{"nucleus": "²H of atom 180", "is": "a hydroxyl's H", "neighbours_(and_how_many_O_each_metal_has)": "nearest O at 0.993 and 1.62 Å; its O has In at 2.23 Å (5 O), In at 2.27 Å (6 O), In at 2.42 Å (6 O)", "C_Q_MHz": {"r²SCAN": 0.208, "LAK": 0.205, "HSE06": 0.208}, "η": {"r²SCAN": 0.0, "LAK": 0.0, "HSE06": 0.0}}, {"nucleus": "¹⁷O of atom 90", "is": "a hydroxyl's O", "neighbours_(and_how_many_O_each_metal_has)": "In at 2.23 Å (5 O), In at 2.27 Å (6 O), In at 2.42 Å (6 O); H at 0.993 Å", "from_the_defect_Å": 0.99, "in_the_perfect_film": "In at 2.15 Å (6 O), In at 2.16 Å (6 O), In at 2.19 Å (6 O), In at 2.42 Å (5 O)", "moved_from_there_Å": 2.78, "in_the_perfect_film_in_r²SCAN": {"C_Q_MHz": 4.22, "η": 0.09}, "C_Q_MHz": {"r²SCAN": -3.8, "LAK": -4.16, "HSE06": -3.79}, "η": {"r²SCAN": 0.08, "LAK": 0.1, "HSE06": 0.09}}, {"nucleus": "¹¹⁵In of atom 26", "is": "a metal with a share of the trapped electrons", "neighbours": "O at 2.06, 2.24, 2.24 and 2.38 Å; nearest metal In at 3.19 Å", "from_the_defect_Å": 3.72, "in_the_perfect_film": "O at 2.06, 2.15, 2.17, 2.20, 2.30 and 2.34 Å; nearest metal In at 3.01 Å", "moved_from_there_Å": 0.97, "s_electrons_gained_in_r²SCAN": 0.15, "in_the_perfect_film_in_r²SCAN": {"C_Q_MHz": -126, "η": 0.92}, "C_Q_MHz": {"r²SCAN": -286, "LAK": -304, "HSE06": -307}, "η": {"r²SCAN": 0.36, "LAK": 0.33, "HSE06": 0.35}}], "other_atoms_within_4_Å": {"columns": "the atom (and its neighbours), its distance from the defect in Å, C_Q in MHz in the perfect film in r²SCAN, the same here in r²SCAN, LAK and HSE06, and η here in r²SCAN", "rows": ["O 162 (In3, was In4) 1.62 -2.35 3.77 3.49 3.96 0.86", "In 40 (6 O) 2.61 -217 241 237 255 0.42", "O 124 (In3, was In4) 2.71 3.51 4.65 4.29 4.89 0.29", "In 28 (5 O) 2.72 135 -194 -192 -205 0.29", "In 53 (4 O, was 5 O) 2.73 -302 -216 -213 -229 0.73", "In 18 (5 O, was 6 O) 2.77 98 -159 -157 -166 0.88", "In 6 (6 O) 2.88 288 -181 -179 -189 0.76", "O 157 (In4) 2.91 1.82 -2.76 -2.66 -2.89 0.89", "O 112 (In3, was In4) 2.95 2.68 5.10 4.74 5.33 0.24", "O 163 (In3) 3.22 5.60 3.46 3.19 3.61 0.45", "In 17 (5 O) 3.25 228 185 183 193 0.02", "O 80 (In4) 3.27 -1.84 -3.41 -3.16 -3.42 0.78", "O 122 (In3) 3.40 3.28 4.26 3.86 4.56 0.54", "O 160 (In3) 3.58 4.63 5.37 5.00 5.64 0.23", "O 136 (In3, was In4) 3.60 -3.90 -4.88 -4.56 -5.13 0.76", "In 55 (5 O) 3.72 -181 -225 -222 -239 0.81", "O 132 (In4) 3.76 2.20 2.75 2.57 2.92 0.56", "In 46 (5 O, was 6 O) 3.90 -120 169 164 179 0.34", "In 50 (6 O) 3.95 -157 -128 -125 -134 0.05"]}, "run_times": ["r²SCAN ground state, with core levels and field gradients, in VASP, 2 runs (180 to 181 atoms): 550 to 612 s each on 16 vCPUs (AMD EPYC).", "LAK ground state, with core levels and field gradients, in VASP (181 atoms): 637 s on 16 vCPUs (Intel Xeon).", "HSE06 ground state, with core levels and field gradients, in VASP (181 atoms): 3,248 s on 16 vCPUs (Intel Xeon)."]}